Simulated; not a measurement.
{"formula": "BaTaVO6", "space_group": "P3", "property": "large polarons", "method": {"name": "r²SCAN, by Fröhlich's model and Feynman's solution of it, from the band masses, the Born charges and the vibrations at Γ", "program": "dft", "known_error": "In our tests on six simple semiconductors and halides, the electrons' coupling lay within 20% of the value that follows from measurements in five (listed by Devreese, arXiv:cond-mat/0004497) and was half of it in CuCl (whose measured phonon we took from memory), and holes, edges of d or f bands and compounds of Pb, Bi or Po weren't tested."}, "notes": ["Spin–orbit coupling is left out. Where an edge is made of the levels of Ta, other than s levels, it can change that carrier's mass severalfold, and the other values change with the mass.", "Masses are in electron masses, at the polar phonons' energy from each band edge, and α is the Fröhlich coupling. The model leaves out short-range forces, which can trap a carrier whatever its α.", "Here k is in the reciprocal vectors of the cell that is given.", "The remaining notes are on the crystal's structure and ground state.", "In our tests on thirteen oxides of pentavalent V, the gap in r²SCAN was from 13% narrower than the measured one to 30% wider, and more often wider."], "values": {"electron_frohlich_coupling": null, "electron_polaron_binding_meV": null, "electron_polaron_mass_m_e": null, "hole_frohlich_coupling": 4.28, "hole_polaron_binding_meV": 270, "hole_polaron_mass_m_e": 6.9, "mean_longitudinal_polar_phonon_meV": 59}, "structure": {"cell": {"a": 5.196, "c": 5.696}, "sites": [["Ba", "1a", 0, 0, 0], ["Ta", "1b", "1/3", "2/3", 0.4582], ["V", "1c", "2/3", "1/3", 0.5405], ["O", "3d", 0.398, 0.0158, 0.3049], ["O", "3d", 0.4083, 0.3977, 0.6917]], "relaxed_in": "r²SCAN", "starting_structure": "a calculated one from the Alexandria database"}, "ground_state": {"method": "r²SCAN", "program": "dft", "energy_above_hull_meV_per_atom": 78, "magnetic_order": "none"}, "notes_on_the_results": {"notes": ["ε∞ is 4.22 and ε₀ is 18.9, and 1/ε∞ − 1/ε₀, as a mean over directions, is 0.183. The longitudinal polar modes that screen most lie between 17 and 97 meV. One mean stands for them only roughly.", "Electrons, at a point near k = (0.67, −0.33, 0.13): the conductivity mass is 5.7, and α uses ⟨√m⟩² = 5.0. Summed over the polar modes, α is 6.59, and with a mean phonon of 58 meV the length √(ħ/2mω) is 3.6 Å. The polaron is bound by 439 meV, and its mass is 62. The polaron's binding and mass are unsure, since so strongly coupled a carrier may well trap itself and hop, which a large polaron's model doesn't describe. The conductivity mass and the polaron's mass are unsure, since they depend on how the band is interpolated and averaged between the calculated directions. None of these numbers for the electrons counts as a value, since in r²SCAN another valley at Γ, or a flat stretch of the band, lies within 0.05 eV of their edge, and the model leaves that out.", "Holes, at Γ: the conductivity mass is 2.4, and α uses ⟨√m⟩² = 2.2. Summed over the polar modes, α is 4.28, and with a mean phonon of 59 meV the length √(ħ/2mω) is 5.5 Å. The polaron is bound by 270 meV, and its mass is 6.9. So heavy a carrier, with so short a length, may really be a small polaron, which this model doesn't describe. The band is no ellipsoid, and by a rough estimate its warping could change the polaron's mass by a tenth to a fifth. Another valley at L, 0.12 eV further from the gap, is left out.", "Each band within 0.12 eV of an edge is calculated out to 0.4 Å⁻¹ from it, and interpolated smoothly between the calculated directions. The conductivity mass is from the carriers' mean squared speed in those bands, by Boltzmann's weights. Their kT is set to two fifths of the phonons' energy, so that a parabolic band's current would be carried at that energy.", "For the coupling and the range of masses, a band is taken as a parabola in each direction, which understates α and the polaron's mass where it flattens further out. Where it doesn't reach the phonons' energy, the parabola is fitted where it comes nearest to that, and is rough. In the coupling, a split-off band counts by its Boltzmann factor at 300 K, or is left out if it's over 0.04 eV away and flat in some direction. A polaron's mass is the conductivity mass times the factor that Feynman's whole solution gives for the ellipsoid that best fits its band."]}, "run_times": {"this_property": ["r²SCAN DFPT Γ-point phonons, permittivity and Born charges with their ground state (9 atoms, 135 k-points, further k-points of its own for the field's response): 31 s on 16 vCPUs (Intel Xeon).", "r²SCAN single point with band energies (9 atoms, 81 k-points, bands at 203 k-points): 10 s on 16 vCPUs (Intel Xeon).", "r²SCAN single point with band energies, 8 runs (9 atoms, 81 k-points): from 8 s (bands at 1 k-point) to 22 s (bands at 77 k-points) on 4 vCPUs (Intel Xeon), summing to 1.9 min.", "Together these used 19 vCPU-minutes."]}}